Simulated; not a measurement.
{"formula": "TiCrPd6", "space_group": "P4/mmm", "property": "relaxed structure and formation energy", "method": {"name": "r²SCAN", "program": "dft", "known_error": "On magnetic metals in our tests, it missed measured formation enthalpies by 0.08 eV per atom and volumes by 2% on average. Its competing phases and elements may have used one too. Put on one zero, their energies agreed within 0.13 meV per atom in nine of ten, but about one magnetic run in fifty ended in another state."}, "notes": ["A learned potential took the relaxation's first steps, and DFT finished it. No distortion of lower symmetry was looked for, except any that an order of spins or orbitals brings, so the crystal may be unstable against one.", "The hull is built from a list of measured and predicted phases of these elements, in the same method. Most of those were relaxed by a learned potential and then loosely by DFT, which in a few left the potential's cell as it was.", "In our tests the cohesive energies of 22 transition metals missed by 0.4 eV per atom on average, and a compound carries its elements' errors in proportion.", "The states at the Fermi level are averaged over about 0.1 eV.", "A label such as Pd1 counts that element's sites, in the structure's order.", "Our list of phases has no other structure of this formula, so none was compared.", "r²SCAN puts the magnetic metals Cr, Fe and Co too low in energy beside many of their compounds, so one that has been made can seem unstable, most of all where that element is among its competing phases. In our tests, the formation energies of CoSb, Co₂P, Zr₂Co, HfCo₂, FeGe, FeSi and Cr₃Si lay about 0.1 to 0.2 eV per atom above measured ones, but those of Pt's alloys with Cr or Fe (CrPt₃, FePt, FePt₃ and Fe₃Pt) lay about as far below.", "r²SCAN can give a metal moments that are too large, or that the real one lacks, and can choose the wrong order."], "values": {"formation_energy_eV_per_atom": -0.408, "energy_above_hull_meV_per_atom": 2, "cohesive_energy_eV_per_atom": 4.5, "band_gap_eV": 0.0, "states_at_fermi_level_per_eV_per_atom": 0.91, "unenhanced_sommerfeld_coefficient_mJ_per_K2_per_mol_of_atoms": 2.15, "density_g_per_cm3": 10.34, "volume_Å3_per_atom": 14.82, "magnetic_order": "antiferromagnetic", "kind_of_order_is_decided_in_this_method": true, "net_moment_μB_per_formula_unit": 0.0, "dimensions_of_bonding": 3, "is_polar": false, "nearest_neighbours_Å": {"Pd–Pd": 2.73, "Ti–Pd": 2.73, "Cr–Pd": 2.75}, "neighbours": {"Ti": "12 Pd (8 at 2.73 and 4 at 2.75 Å) [cuboctahedron]", "Cr": "12 Pd (4 at 2.75 and 8 at 2.79 Å) [cuboctahedron]", "Pd1": "8 Pd at 2.73 Å and 4 Ti at 2.75 Å [cuboctahedron]", "Pd2": "4 Cr at 2.75 Å and 8 Pd at 2.79 Å [cuboctahedron]", "Pd3": "2 Ti at 2.73 Å, 8 Pd (2 at 2.73, 4 at 2.75 and 2 at 2.79 Å) and 2 Cr at 2.79 Å [cuboctahedron]"}, "shortest_distances_of_other_pairs_Å": {"Ti–Ti": 3.89, "Cr–Cr": 3.89, "Ti–Cr": 3.91}, "lowest_mixture_of_other_formulas": [{"formula": "CrPd3", "space_group": "Pm-3m", "share_of_atoms": 0.5, "formation_energy_eV_per_atom": -0.161, "structure_is_from": "the Materials Project"}, {"formula": "TiPd3", "space_group": "P6_3/mmc", "share_of_atoms": 0.5, "formation_energy_eV_per_atom": -0.658, "structure_is_from": "the Materials Project"}], "energy_above_that_mixture_meV_per_atom": 2}, "structure": {"cell": {"a": 3.894, "c": 7.817}, "sites": [["Ti", "1a", 0, 0, 0], ["Cr", "1b", 0, 0, 0.5], ["Pd", "1c", 0.5, 0.5, 0], ["Pd", "1d", 0.5, 0.5, 0.5], ["Pd", "4i", 0, 0.5, 0.2447]], "relaxed_in": "r²SCAN", "before_relaxation": {"source": "a calculated one from the Alexandria database", "space_group": "P4/mmm", "cell": {"a": 3.921, "c": 7.839}, "sites": [["Ti", "1a", 0, 0, 0], ["Cr", "1b", 0, 0, 0.5], ["Pd", "1c", 0.5, 0.5, 0], ["Pd", "1d", 0.5, 0.5, 0.5], ["Pd", "4i", 0, 0.5, 0.2472]]}}, "notes_on_the_results": {"notes": ["The formation energy is relative to ω-Ti (lower in r²SCAN than its usual form), antiferromagnetic bcc Cr and fcc Pd (ferromagnetic in r²SCAN, unlike the real metal; the moments lower that metal by about 10 meV per Pd atom)."]}, "run_times": {"relaxation_and_ground_state": ["The learned potential PET-OMat, first guess at the structure, which DFT may not use (8 atoms): 9 s on 4 vCPUs (AMD EPYC).", "r²SCAN single point, 9 runs (spin-polarised): from 10 s (8 atoms, 64 k-points) to 36 s (8 atoms, 810 k-points) on 4 vCPUs (AMD EPYC), summing to 3.1 min.", "r²SCAN single point, 3 runs (16 atoms, spin-polarised): from 18 s (192 k-points, light settings) to 19 s (392 k-points) on 16 vCPUs (AMD EPYC), summing to 56 s.", "r²SCAN relaxation, 2 runs (spin-polarised, 5 steps): 13 s (8 atoms, 300 k-points) and 23 s (16 atoms, 200 k-points) on 16 vCPUs (AMD EPYC).", "r²SCAN single point with band energies (16 atoms, 392 k-points, bands at 99 k-points, spin-polarised): 51 s on 16 vCPUs (AMD EPYC).", "Together these used 51 vCPU-minutes."]}}